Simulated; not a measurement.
{"material": "amorphous Ge₄₄S₅₆", "nominal_atomic_percent": {"Ge": 44.0, "S": 56.0}, "how_its_cells_were_made": "A learned potential (a NEP) cooled 6 melts of about 100 atoms (starting temperature 1200 K) at 0.7 K/ps, under 0.3 GPa, and another, PET-MAD, annealed them. VASP, in r²SCAN+rVV10 without spin, then relaxed each glass's atoms and volume at 0 K. The melts were cooled under a load, which was chosen to bring six trial glasses near their measured densities. So fast a quench leaves more disorder than a real glass has, and the composition may really crystallise or unmix.", "cells": 6, "density": {"method": "The volume that VASP's r²SCAN+rVV10 gave after the learned potential's quench.", "known_error": "It was about 4% under the measured density in 32 chalcogenide glasses and films.", "g_per_cm3": 3.31}, "thermal_conductivity": {"method": "Calculated by the harmonic theory of Allen and Feldman, in r²SCAN+rVV10 without spin, by our plane-wave PAW DFT code. That relaxed each cell's atoms again at its volume, to 0.003 eV/Å, and found its force constants by perturbation theory, at 300 eV and Γ. They were interpolated to 4×4×4 wavevectors, with the long-ranged forces of the Born charges. A mode's diffusivity sums its couplings to the others by the heat flux, and we gave that sum's delta function a Gaussian's standard deviation of 0.56 to 0.58 meV, which is four spacings of the lower half of the modes. The modes have Bose–Einstein statistics, and the structure is frozen at every temperature. Anharmonicity, the long free paths of sound waves, any electrons' heat and a film's interfaces are left out.", "known_error": "It usually reads low, and it failed its check on changes. For about 35 chalcogenide glasses and films at room temperature, it gave a median of about 0.75 of the measured value, and 0.6 to 1.15 for eight in ten. Most bulk selenides read about 0.7, as did Ge₂Sb₂Te₅, the best-measured film, while one laboratory's films and two Te-rich glasses mostly read high. It followed the changes among bulk Ge–Ga–Se glasses, but among like tellurides it did worse than assuming none. Other temperatures are unchecked, and many such glasses soften or crystallise below 600 K.", "numerical_tests": "In tests on about ten chalcogenide cells, another k-point moved the value at 300 K by up to 4%, and the recommended 500 eV by about 1% at most. Leaving out the Born charges' forces lowered it by 2 to 6%. VASP's force constants, with our own sum, gave 7% more in one cell. Twice the atoms moved GeSe₂'s by −1 ± 3%.", "at_300_k_w_per_m_k": 0.244, "its_standard_error_over_the_cells": 0.003, "by_cell_at_300_k_w_per_m_k": {"1": 0.247, "2": 0.258, "3": 0.236, "4": 0.245, "5": 0.235, "6": 0.245}, "thermal_diffusivity_at_300_k_mm2_per_s": 0.164, "by_temperature_w_per_m_k": {"100 K": 0.197, "150 K": 0.221, "200 K": 0.233, "250 K": 0.24, "300 K": 0.244, "400 K": 0.249, "500 K": 0.251, "600 K": 0.253}}, "minimum_thermal_conductivity": {"method": "Cahill and Pohl's formula, for comparison, with the speeds of sound from Voigt's averages of VASP's r²SCAN+rVV10 elastic constants. For those a learned potential proposed how the ions follow a strain.", "known_error": "It reads high. For about 35 chalcogenides, the value at 300 K was a median 1.3 times the measured one, and 1.1 to 2.1 for eight in ten. Such cells' Young's moduli average about 14% under the measured ones, so the speeds are probably a little low.", "longitudinal_and_transverse_speeds_km_per_s": [3.24, 1.85], "at_300_k_w_per_m_k": 0.44, "at_high_temperature_w_per_m_k": 0.45}, "thermodynamics": {"method": "Our harmonic sums over the same r²SCAN+rVV10 modes of our DFT code, at constant volume.", "known_error": "They weren't checked against measurements. They leave out anharmonicity, expansion, the glass transition and the configurational entropy.", "heat_capacity_j_per_g_k": {"100 K": 0.274, "150 K": 0.356, "200 K": 0.404, "250 K": 0.433, "300 K": 0.451, "400 K": 0.471, "500 K": 0.481, "600 K": 0.486}, "vibrational_entropy_at_300_k_j_per_k_and_mole_of_atoms": 32.3, "zero_point_energy_mev_per_atom": 38.3}, "vibrations": {"method": "Our sums over the same harmonic r²SCAN+rVV10 modes and Allen–Feldman diffusivities of our DFT code, with the cells pooled. A participation ratio is 1 where all atoms share a mode's energy equally.", "known_error": "They weren't checked against measurements. In four cells of various glasses, VASP's wavenumbers agreed within about 5 cm⁻¹ (root mean square). So small a cell describes the lowest band poorly, and overstates a localised mode's participation ratio.", "columns": ["per cent of the modes", "their mean diffusivity in mm²/s", "per cent of the conductivity at 300 K", "their mean participation ratio at Γ", "per cent of the infrared intensity at Γ, by the Born charges of every cell"], "by_wavenumber_per_cm": {"0 to 50": [7.1, 0.503, 24.2, 0.4, 0.9], "50 to 100": [18.2, 0.284, 34.6, 0.44, 3.3], "100 to 150": [18.3, 0.171, 20.7, 0.41, 6.9], "150 to 200": [11.4, 0.093, 6.8, 0.31, 6.3], "200 to 250": [7.1, 0.051, 2.2, 0.14, 11.9], "250 to 300": [7.8, 0.054, 2.5, 0.12, 16.6], "300 to 350": [11.2, 0.059, 3.7, 0.16, 23.2], "350 to 400": [12.4, 0.062, 4.0, 0.17, 22.4], "400 to 450": [6.4, 0.042, 1.3, 0.11, 8.5], "450 to 500": [0.1, 0.0, 0.0, 0.03, 0.0]}}, "dielectric_response": {"method": "Perturbation theory in r²SCAN+rVV10 by our DFT code, on one shifted k-point, with the ions' part from the harmonic modes at Γ. One soft mode can dominate that part in a cell, so these are medians over every cell.", "known_error": "These weren't checked against measurements, and defect levels in a quenched cell's gap can inflate them. In 99 chalcogenide cells the electronic constant was a median 6% above that of a method in VASP, and the static one 9%.", "electronic_dielectric_constant": 7.07, "static_dielectric_constant": 13.5, "mean_born_charges_e": {"Ge": 2.28, "S": -1.79}}, "run_times": ["r²SCAN+rVV10 relaxation, perturbation theory with a field and Allen–Feldman sums in our DFT code, 6 runs (100 atoms): 530 to 617 s each on 16 vCPUs (AMD EPYC)."]}